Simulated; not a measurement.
{"formula": "LiTlPuBr6", "space_group": "P-31c", "property": "relaxed structure and formation energy", "method": {"name": "r²SCAN+rVV10", "program": "dft", "known_error": "On compounds of Pa to Cm in our tests, with or without rVV10, it missed over 50 measured formation enthalpies by 0.07 to 0.08 eV per atom and 147 volumes by 2.2% on average."}, "notes": ["A learned potential took the relaxation's first steps, and DFT finished it. No distortion of lower symmetry was looked for, except any that an order of spins or orbitals brings, so the crystal may be unstable against one.", "The values with spin–orbit coupling rest on a further run, with no atom moved and the spins started along c. All the others leave it out. With Pa to Cm we haven't tested the coupling's effect on the formation energy against measurement, and it can differ much between functionals and between programs.", "The hull is built from a list of measured and predicted phases of these elements, in the same method. Most of those were relaxed by a learned potential and then loosely by DFT, which in a few left the potential's cell as it was.", "In our tests the cohesive energies of Th to Cm missed by up to 1 eV per atom.", "Without spin–orbit coupling, which lowers free atoms of Tl, Pb, Bi and Po, the cohesive energy is too high.", "The density takes Pu's mass number as 244.", "The formation energy is relative to bcc Li, hcp Tl, distorted δ-Pu (not its usual form, antiferromagnetic in r²SCAN+rVV10, unlike the real metal) and solid Br₂.", "Our list of phases has no other structure of this formula, so none was compared.", "A partly filled 5f shell has several states in r²SCAN, and a calculation can end in one that is up to 0.1 eV per atom above the lowest, with another gap and another ranking of the magnetic orders.", "The moments on plutonium are the spins alone, without the orbital moment, which opposes the spin and is usually as large or larger. The real moments on plutonium, and their order, may be quite different, or they may vanish. With five 5f electrons plutonium's real moment is about 1 μB at most, and with six it is zero, so a larger spin here doesn't mean a larger real moment.", "Plutonium has no stable isotope, so this crystal is radioactive.", "r²SCAN+rVV10 can choose the wrong magnetic order, or give one to a crystal that really has none."], "caution": "Some of these results are doubtful; see the notes after them.", "structure": {"cell": {"a": 7.016, "c": 14.225}, "sites": [["Li", "2c", "1/3", "2/3", 0.25], ["Tl", "2b", 0, 0, 0], ["Pu", "2d", "2/3", "1/3", 0.25], ["Br", "12i", -0.0016, 0.3688, 0.6357]], "relaxed_in": "r²SCAN+rVV10", "before_relaxation": {"source": "a calculated one from the Alexandria database", "space_group": "P-31c", "cell": {"a": 7.167, "c": 14.621}, "sites": [["Li", "2c", "1/3", "2/3", 0.25], ["Tl", "2b", 0, 0, 0], ["Pu", "2d", "2/3", "1/3", 0.25], ["Br", "12i", 0.0009, 0.3653, 0.6418]]}}, "values": {"formation_energy_eV_per_atom": -1.47, "energy_above_hull_meV_per_atom": 34, "cohesive_energy_eV_per_atom": 3.31, "band_gap_eV": 0.44, "gap_is_direct": false, "least_direct_gap_eV": 0.47, "density_g_per_cm3": 5.12, "volume_Å3_per_atom": 33.69, "magnetic_order": "ferromagnetic", "kind_of_order_is_decided_in_this_method": false, "net_moment_μB_per_formula_unit": 4.0, "formation_energy_with_spin_orbit_eV_per_atom": -1.464, "band_gap_with_spin_orbit_eV": 0.57, "dimensions_of_bonding": 3, "is_polar": false, "nearest_neighbours_Å": {"Li–Br": 2.75, "Pu–Br": 2.76, "Tl–Br": 3.23}, "neighbours": {"Li": "6 Br at 2.75 Å [LiBr₆ octahedron, angles 86 to 98°]", "Tl": "6 Br at 3.23 Å [TlBr₆ octahedron]", "Pu": "6 Br at 2.76 Å [PuBr₆ octahedron, angles 85 to 98°]", "Br": "1 Li at 2.75 Å, 1 Pu at 2.76 Å and 1 Tl at 3.23 Å"}, "lowest_mixture_of_other_formulas": [{"formula": "Li2PuBr6", "space_group": "C2/m", "share_of_atoms": 0.5, "formation_energy_eV_per_atom": -1.662, "structure_is_by_analogy": true}, {"formula": "Tl2PuBr6", "space_group": "P2_1/c", "share_of_atoms": 0.5, "formation_energy_eV_per_atom": -1.346, "structure_is_from": "Alexandria"}], "energy_above_that_mixture_meV_per_atom": 34}, "notes_on_the_results": {"notes": ["Through its 6 Br, Li shares edges with 3 Pu, and corners with 6 Tl. Through its 6 Br, Tl shares corners with 6 Li and 6 Pu. Through its 6 Br, Pu shares edges with 3 Li, and corners with 6 Tl.", "The magnetic order is undecided, since the lowest states are too close to rank with confidence. The spins lie 7.0 Å or more apart and hardly couple, so they would be paramagnetic at all but the lowest temperatures.", "The gap depends on the order: in r²SCAN+rVV10 and on the same k-points, another state, with opposed spins and no net moment, has a gap that is 0.06 eV wider.", "The band gap is indirect, from Γ to a point near k = (0.33, 0, 0). Both edges of the gap belong to the majority spin. The least direct gap within one spin lies at Γ. r²SCAN puts the filled 5f levels of plutonium too high and the empty ones too low, so the real gap may be much wider than r²SCAN's, as it was by 1.5 to 2 eV in our tests of three dioxides. Here k is in the reciprocal axes of the conventional cell.", "Spin–orbit coupling changes the gap by at most a third, and on average narrows the direct gaps by under a third of the least one, so the bands are taken not to be inverted by it."]}, "run_times": {"relaxation_and_ground_state": ["The learned potential PET-OMat, first guess at the structure, which DFT may not use (18 atoms): 9 s on 4 vCPUs (Intel Xeon).", "r²SCAN+rVV10 single point, 8 runs (spin-polarised): from 25 s (18 atoms, 32 k-points, light settings) to 1.8 min (36 atoms, 16 k-points, light settings) on 16 vCPUs, summing to 6.2 min.", "r²SCAN+rVV10 relaxation, 4 runs (spin-polarised): from 34 s (18 atoms, 75 k-points, 2 steps) to 4.1 min (18 atoms, 32 k-points, 9 steps) on 16 vCPUs, summing to 6.7 min.", "r²SCAN+rVV10 single point with band energies, 3 runs (18 atoms, spin-polarised): from 49 s (96 k-points, bands at 15 k-points) to 67 s (96 k-points, bands at 35 k-points) on 16 vCPUs (Intel Xeon), summing to 2.9 min.", "r²SCAN+rVV10+SOC single point with band energies, 2 runs (18 atoms, 32 k-points): 4.2 min (bands at 13 k-points) and 16 min (with a search for the band edges over many further k-points) on 16 vCPUs (Intel Xeon).", "Together these used 9.6 vCPU-hours."]}}